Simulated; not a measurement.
{"formula": "Ca4P6O19", "space_group": "P-1", "property": "point defect", "of": {"defect": "Fe on Ca's site", "site": ["Ca", "2i", 0.0264, 0.1837, 0.1478]}, "method": {"name": "r²SCAN supercell at one k-point, searched from several starting structures in PBEsol, corrected for its size, and set against HSE06's band edges", "program": "VASP 6.6.1, with our DFT code for the band edges and the permittivity, and pydefect 0.10.1 for the correction", "known_error": "Twenty-nine levels of Ti to Cu, nearly all in tetrahedral semiconductors, were 0.2 eV from measured ones on average, but both in gaps of over 3.5 eV were 0.8 too high; formation energies were 0.5 eV off for Schottky and Frenkel pairs, nearly all in halides, and a like calculation of neutral oxygen vacancies was 0.8 eV off."}, "notes": ["An electron that might trap itself beside it wasn't sought. Only the nearest neighbours are listed, so longer bonds may be left out.", "The remaining notes are on the crystal's structure and ground state.", "The gap in r²SCAN is typically 20 to 30% too narrow, by our tests."], "caution": "Some of these results are doubtful; see the notes after them.", "values": {"stable_charges": null, "transition_levels": null, "formation_energy_with_fermi_level_at_valence_band_top_eV": null, "formation_energy_with_fermi_level_in_mid_gap_eV": null}, "structure": {"cell": {"a": 6.872, "b": 9.173, "c": 12.82, "alpha": 109.59, "beta": 99.91, "gamma": 91.63}, "sites": [["Ca", "2i", 0.0264, 0.1837, 0.1478], ["Ca", "2i", 0.0986, 0.6484, 0.3338], ["Ca", "2i", 0.1878, 0.0094, 0.6348], ["Ca", "2i", 0.3537, 0.8716, 0.1223], ["P", "2i", 0.125, 0.1875, 0.88], ["P", "2i", 0.2049, 0.6307, 0.6212], ["P", "2i", 0.2728, 0.0526, 0.3754], ["P", "2i", 0.2857, 0.4621, 0.0923], ["P", "2i", 0.3733, 0.3314, 0.5833], ["P", "2i", 0.465, 0.759, 0.8496], ["O", "2i", 0.0023, 0.1172, 0.9436], ["O", "2i", 0.0061, 0.7753, 0.2126], ["O", "2i", 0.0496, 0.5941, 0.6795], ["O", "2i", 0.1113, 0.0958, 0.2973], ["O", "2i", 0.1286, 0.4324, 0.1523], ["O", "2i", 0.1601, 0.7245, 0.5462], ["O", "2i", 0.1792, 0.9681, 0.4417], ["O", "2i", 0.2197, 0.2677, 0.6307], ["O", "2i", 0.2404, 0.35, 0.9652], ["O", "2i", 0.2891, 0.0892, 0.8369], ["O", "2i", 0.2887, 0.477, 0.5504], ["O", "2i", 0.3066, 0.8138, 0.9163], ["O", "2i", 0.3355, 0.6204, 0.0943], ["O", "2i", 0.3502, 0.1336, 0.1202], ["O", "2i", 0.3892, 0.2156, 0.4635], ["O", "2i", 0.3902, 0.7255, 0.7181], ["O", "2i", 0.4241, 0.6185, 0.3492], ["O", "2i", 0.4378, 0.9725, 0.3201], ["O", "2i", 0.4901, 0.4047, 0.1422]], "relaxed_in": "r²SCAN", "starting_structure": "a calculated one from the Materials Project"}, "ground_state": {"method": "r²SCAN", "program": "our DFT code", "energy_above_hull_meV_per_atom": 1, "magnetic_order": "none"}, "notes_on_the_results": {"notes": ["Charges from +2 to −4 were calculated, in a supercell of 116 atoms whose images lie 11.3 Å apart. There, at one mean-value k-point, away from Γ, VASP relaxed 44 defect structures with PBEsol, and then, with r²SCAN, the best at each charge that the defect held. A relaxation stops, often at its first step in the second functional, once it is predicted to gain under 4 meV more in the first or 8 meV in the second, and that gain is counted. One that runs out of steps may have up to 50 meV left. The size correction (after Kumagai and Oba) uses a static permittivity of 6.1 to 10.7 by axis. Of three sites it is on the one that is lowest at a charge of 0, by 0.22 and 0.38 eV in PBEsol. Its other charges were started only there, and on another site its levels may differ. Of the four sites that Ca has, only three were calculated.", "The band edges are HSE06's, by our DFT code, 7.4 eV apart. Aligned by the mean electrostatic potential, HSE06's valence-band top lies 0.83 eV below r²SCAN's, and its conduction-band bottom 0.35 eV above r²SCAN's, whose gap is 6.26 eV with the supercell's settings. Unless it is said below, a deep level stays put while those edges move, so its depth changes by that edge's shift.", "The defect's levels aren't settled, since at a charge of −4 the whole cell rearranged. Started from the same rearrangement, the perfect supercell gains nothing that matters in PBEsol, so the rearrangement is the defect's own, and reaches too far for this cell.", "The study goes on without counting those runs of the defect, so none of the numbers below is settled. As the Fermi level rises through the gap, the defect's charge goes from +1 to 0, then −4. (+1/0) lies 2.80 eV above the valence-band top and 4.64 eV below the conduction-band bottom. (0/−4) lies 5.68 eV above the valence-band top and 1.75 eV below the conduction-band bottom. It takes more than one electron at once (negative U), and there the charge −1 lies 0.40 eV higher, −2 lies 1.53 eV higher and −3 lies 0.17 eV higher.", "At a charge of 0, with four unpaired electrons and 95% of the atoms' spin on one Fe, it has 6 O at 2.07 to 2.24 Å, where Ca had 7 O at 2.30 to 2.60 Å (of which 1 O is now 3.30 Å away), and lies 0.4 Å off the site. At a charge of +1, with five unpaired electrons and 87% of the atoms' spin on one Fe, it has 6 O at 1.98 to 2.13 Å, where Ca had 7 O at 2.30 to 2.60 Å (of which 1 O is now 3.44 Å away), and lies 0.5 Å off the site. At a charge of −4, with four unpaired electrons and 94% of the atoms' spin on one Fe, it has 4 O at 1.99 to 2.05 Å, where Ca had 7 O at 2.30 to 2.60 Å (of which 3 O are now 3.42 to 3.52 Å away), and lies 1.0 Å off the site, and 2 O atoms have moved 1.4 to 1.6 Å off their sites.", "Formation energy, not settled: 0.49 eV with the Fermi level in mid-gap (−2.31 eV at the valence-band top and −6.52 eV at the conduction-band bottom), under the conditions of growth that favour the defect most, with chemical potentials, counted from the elements at 0 K, of −0.41 eV for Fe and −5.55 eV for Ca, in equilibrium with solid Ca₂P₂O₇, solid CaP₂O₆, solid FeP from the Materials Project and solid Fe₇(P₂O₇)₄. Where the energy is below zero, the defect would form until it had moved the Fermi level.", "At a charge of +1 the defect can capture an electron from the conduction-band bottom, which frees 4.64 eV. Its luminescence isn't settled, since its levels aren't, so these numbers are only for information. The atoms then move, by 3.5 amu^½ Å in mass-weighted distance, and give 1.18 eV to phonons, so the emission peaks at 3.46 eV. Of that relaxation, 0.44 eV is the correction for the cell's size, mostly for the ions' polarisation beyond it. The motion and its forces are only those within the cell. By the forces that set off that motion, the phonons' mean energy is 85 meV, and so the Huang–Rhys factor is 14. That makes the band 0.75 eV wide at half its height in the cold, and 0.77 eV at 300 K. The two states' parabolas cross 2.5 eV up, which is the classical barrier to capture without light. Any error in HSE06's gap passes into these energies.", "At a charge of −2 and −4 at least one starting structure didn't settle, or rearranged the whole cell, and is left out. Where Fe has a partly filled d or f shell, its levels are less sure, since r²SCAN misplaces such a shell."]}, "run_times": {"this_property": ["Our DFT code, r²SCAN single point (58 atoms, 18 k-points): 13 s on 16 vCPUs (AMD EPYC).", "Our DFT code, HSE06 single point with band energies (58 atoms, 12 k-points, bands at 1 k-point): 4.4 min on 32 vCPUs (AMD EPYC).", "Our DFT code, r²SCAN single point with band energies (58 atoms, 36 k-points, bands at 4 k-points): 26 s on 16 vCPUs (AMD EPYC).", "Our DFT code, r²SCAN DFPT Γ-point phonons, permittivity and Born charges with their ground state (58 atoms, 18 k-points, further k-points of its own for the field's response): 5.6 min on 16 vCPUs (AMD EPYC).", "pydefect, finite-size charge corrections, 41 runs: 2 to 4 s each on 4 vCPUs (AMD EPYC), summing to 1.8 min.", "Its runs, timed or not, include those on the perfect crystal, and any on an element, but not those behind its hull of competing phases."]}}